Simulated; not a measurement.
{"formula": "In3CrO6", "space_group": "R-3", "property": "magnetic ordering temperature, exchange couplings and magnons", "method": {"name": "r²SCAN+U (U = 1 eV on Cr) fit to collinear orders' energies, with a classical Monte Carlo", "program": "The DFT code and UppASD 6.0.2", "known_error": "On oxides and fluorides with a U it was mostly too low, and came within a quarter of the measured ordering temperature for 7 of 9 in our first test but only 1 of 11 in a second, where it gave 0.1 to 2 times the measured one, and it was far too high for a ferromagnetic iodide."}, "notes": ["These values belong to the calculated collinear order, which may well not be the real one, and another order would have others.", "The couplings are from the energies of collinear orders, with the relaxed crystal held. 13 runs were made, in cells of up to 40 atoms. The k-meshes have 18 to 54 points.", "The Curie–Weiss temperature is much rougher than an ordering temperature, and can have the wrong sign where couplings compete.", "A coupling's neighbours are the number of such pairs that an atom of its first site has, on average.", "With the same couplings, quantum spins S would have mean-field and Curie–Weiss temperatures (S + 1)/S times as large as these classical ones.", "With a U the couplings and magnons may still be too strong. Classical spins order too low, which can hide that in the temperature.", "An element's sites are numbered as they come in the structure.", "The remaining notes are on the crystal's structure and ground state.", "In our tests on oxides, the gap in r²SCAN with a U missed measured ones by 0.5 eV on average, and was about as often too wide as too narrow.", "r²SCAN+U can choose the wrong magnetic order, or give one to a crystal that really has none."], "caution": "The crystal's structure or ground state is in some doubt; see the notes after the results.", "values": {"curie_temperature_K": 5.6, "mean_field_temperature_K": 7.2, "curie_weiss_temperature_K": -4.9, "model_keeps_the_order": true, "magnon_bandwidth_meV": 1.6, "mean_spins_with_what_they_induce_μB": {"Cr1": 3.0, "Cr2": 3.0}, "chief_couplings": [{"pair": "Cr1–Cr2", "distance_Å": 5.29, "neighbours": 2, "spins": "opposed", "J_meV": -0.1}, {"pair": "Cr1–Cr2", "distance_Å": 5.46, "neighbours": 6, "spins": "opposed", "J_meV": -0.23}, {"pair": "Cr1–Cr1", "distance_Å": 6.26, "neighbours": 6, "spins": "parallel", "J_meV": 0.04}, {"pair": "Cr1–Cr1", "distance_Å": 8.74, "neighbours": 6, "spins": "parallel", "J_meV": -0.01}, {"pair": "Cr2–Cr2", "distance_Å": 6.26, "neighbours": 6, "spins": "parallel", "J_meV": 0.07}, {"pair": "Cr2–Cr2", "distance_Å": 8.74, "neighbours": 6, "spins": "parallel", "J_meV": -0.01}]}, "structure": {"cell": {"a": 8.954, "c": 10.575}, "sites": [["In", "18f", 0.0421, 0.2667, 0.2069], ["Cr", "3a", 0, 0, 0], ["Cr", "3b", 0, 0, 0.5], ["O", "18f", 0.0245, 0.2046, 0.4031], ["O", "18f", 0.0269, 0.185, 0.8823]], "relaxed_in": "r²SCAN+U (U = 1 eV on Cr)", "starting_structure": "a calculated one from the Alexandria database"}, "ground_state": {"method": "r²SCAN+U", "program": "dft", "energy_above_hull_meV_per_atom": 13, "magnetic_order": "ferrimagnetic", "kind_of_order_is_decided_in_this_method": false}, "notes_on_the_results": {"notes": ["They are fitted to E = −Σ J e·e over pairs of unit vectors, so a positive J favours parallel spins. There are 6 couplings, out to 8.7 Å, which take in those of longer bonds. The fit misses the energies by 0.00 meV per spin, where those energies span 1.6 meV per spin.", "All of one atom's couplings add up to: Cr1 +1.79, Cr2 +1.93 meV. In such a sum each counts as positive where it favours this order. In the model, parallel spins lie 1.6 meV per spin above this order, with the structure held.", "In the model this order is stable against every small turn, so no spiral, canting or other order lies lower.", "The magnons are from linear spin-wave theory without anisotropy, and long waves travel at 0.59 km/s in the fastest direction and 0.44 in the slowest.", "The remaining notes are on the crystal's structure and ground state.", "The magnetic order is undecided, since the lowest states are too close to rank with confidence. Its opposed Cr moments are equal, as in an antiferromagnet, and it counts as ferrimagnetic only because no symmetry relates their sites."]}, "run_times": {"this_property": ["r²SCAN+U single point, 2 runs (20 atoms, 54 k-points, spin-polarised): 20 to 22 s each on 4 vCPUs (AMD EPYC).", "r²SCAN+U single point, 11 runs (40 atoms, spin-polarised): from 8 s (3×3×3 k-mesh) to 36 s (18 k-points) on 16 vCPUs, summing to 3.3 min.", "UppASD, classical Heisenberg Monte Carlo temperature scan with the model's ground state and spin waves (2 spins and 20 couplings per cell, supercells of some thousands of spins): 17 s on 16 vCPUs (Intel Xeon).", "Together these used 60 vCPU-minutes."]}}